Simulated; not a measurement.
{"property": "XPS core-level shifts at a defect", "host": "monoclinic HfO₂", "formula": "HfO2", "space_group": "P2_1/c", "defect": "S on a site of O next to Sn on a site of Hf", "symbol": "S_O–Sn_Hf(0)", "charge": 0, "series": ["Core-level shifts of Sn in monoclinic HfO₂", "Core-level shifts of S in monoclinic HfO₂", "Core-level shifts of the host's atoms around a guest on a site of O next to Sn on a site of Hf in monoclinic HfO₂"], "method": "Every value is calculated by DFT, and not measured, in the plane-wave PAW program VASP 6.6.1. The cell has 144 sites, on a lattice from r²SCAN in our DFT code, with one mean-value k-point, a cutoff of 410 eV and the PAW files Hf_sv_GW, O, S_GW and Sn_d. The start is the lowest state of this charge in an earlier search of many sites, shapes and spins, in r²SCAN and HSE06. Its relaxation is in the meta-GGA r²SCAN, as a closed shell. That state's bonds, charges and core levels are used to choose at most three atoms, within 5.5 Å of the defect. On that structure, r²SCAN, the screened hybrid HSE06 and the GGA PBEsol give each one's binding energy as the difference of two total energies (ΔSCF), without and with a whole core hole. Its electron leaves the cell, the valence electrons relax, and the atoms and the other core electrons are held. The hole has no spin, and there is no spin–orbit coupling. Such an energy holds a constant of the PAW file, so only its shift is given, from a reference in the same supercell. Our own code aligns each cell with the perfect one by its far atoms' core levels, and takes out the potential of a charged defect's images, as Kumagai and Oba's point charges (Phys. Rev. B 89, 195205) in the crystal's calculated static permittivity. Bader charges are from critic2, with the smooth valence density summed in the whole density's basins, so they can differ from all-electron ones. The warm-ups start from neutral atoms' density, which in a charged cell draws a harmless warning from VASP's mixer (BRMIX).", "definitions": "A positive shift is to a higher binding energy. It's that between two peaks of one sample, with one Fermi level, in the limit of few defects. A defect that moves the Fermi level also moves all the peaks together, which isn't counted. A charged defect's own potential is counted, with no screening by free carriers or by a nearby defect of the other sign. The initial-state part is from the Kohn–Sham core level in the ground state, and the screening part is the rest, which is negative where the electrons screen the hole better than at the reference. The final state is the one that an SCF with a closed shell reached, and there are no satellites, widths or intensities. Few atoms lie beside a dilute defect, so a shift doesn't show that its peak could be seen. A small v is a vacancy.", "lab_check": "This method missed its lab check, whose mark was a mean miss of 25%. On 36 shifts of a host's atom with one or two known bonds changed, r²SCAN's mean miss was 0.63 eV, or 56% of the measured shifts' mean size (59% in HSE06 and 52% in PBEsol). Of the 34 that were measured at 0.3 eV or more, it gave 33 the right sign and 1 almost no shift, but it gave the smaller shift of Si–H in silicon the wrong sign. All are lines of O, C, Si, Ge or As, so no metal's line was checked, and none was measured at a lone defect in a bulk crystal. They are of the same bond at a surface, at an interface or in a film, where its strain, screening and charge differ. Our shift was too large in 13 of the 14 where our defect was charged (mostly O–H), and too small in 15 of the 22 where it was neutral. On 6 shifts between two forms of a guest, mostly in heavily doped or implanted samples, r²SCAN's mean miss was 2.55 eV (89%), with every sign right. Most of that miss is from two shifts in SiO₂ between forms of opposite charge, which it made about 2.5 times too large.", "known_error": "In our tests in r²SCAN, a cell about twice as large moved 35 shifts at 16 charged defects by a mean 0.02 eV (1.5% of their mean size) and at most 0.08, and 12 shifts at 6 neutral ones by a mean 0.04 eV (6%) and at most 0.15, at a deep defect in silicon. A cutoff of 600 eV with harder PAW files for the light elements moved 20 shifts by a mean 0.01 eV (0.7%). Like atoms' core levels in the perfect cells differ by up to 0.04 eV, and mostly by under 0.01, so a shift of under 0.1 eV means little. Searching 61 defects again, with three times the random moves, found a lower state at 7 of their 183 stable charges (4%).", "notes": ["A list of an atom's neighbours stops at twelve or fourteen, and may skip mere contacts, so more atoms can lie within its range of lengths.", "In our tests on a few gas molecules, the frozen core of this PAW file for S made S 2p shifts about 6% larger than all-electron ΔSCF's in PySCF.", "In our tests on a few gas molecules, this PAW file for Hf, with its frozen core, made Hf 4f shifts from the HfO₂ molecule's line about 0.3 eV (19%) larger than all-electron ΔSCF's in PySCF."], "lines": [{"line": "Sn 3d", "atom": "Sn1", "which": "the defect's own Sn", "neighbours_in_r²SCAN": "5 O at 2.01 to 2.20 Å and 1 S at 2.31 Å", "Bader_charge_in_r²SCAN_e": 2.38, "against": "the line of Sn_Hf(0) in the same crystal", "shift_eV": {"r²SCAN": -0.23, "HSE06": -0.25, "PBEsol": -0.22}, "agreement_between_methods": "The three methods agree on the sign. They span 0.03 eV, or 13% of their mean size.", "parts_in_r²SCAN_eV": {"initial_state": -0.07, "screening": -0.16}, "alignment_and_images_included_in_r²SCAN_eV": 0.08, "reference_sites_in_r²SCAN": [{"neighbours": "7 O at 2.04 to 2.39 Å", "Bader_charge_e": 2.56}]}, {"line": "S 2p", "atom": "S2", "which": "the defect's own S", "neighbours_in_r²SCAN": "1 Sn at 2.31 Å, 4 Hf at 2.43 to 3.12 Å and 6 O at 2.69 to 2.89 Å", "Bader_charge_in_r²SCAN_e": -1.0, "against": "the line of S_O(0) in the same crystal", "shift_eV": {"r²SCAN": 0.49, "HSE06": 0.5, "PBEsol": 0.48}, "agreement_between_methods": "The three methods agree on the sign. They span 0.02 eV, or 4% of their mean size.", "parts_in_r²SCAN_eV": {"initial_state": 0.58, "screening": -0.09}, "alignment_and_images_included_in_r²SCAN_eV": 0.02, "reference_sites_in_r²SCAN": [{"neighbours": "5 Hf at 2.37 to 3.18 Å and 8 O at 2.68 to 3.00 Å", "Bader_charge_e": -1.11}]}, {"line": "Hf 4f", "atom": "Hf9", "which": "the Hf whose bonds the defect changes most, or one of several such, which is on or near a site of its own, 2.5 Å from the nearest part of the defect", "neighbours_in_r²SCAN": "6 O at 2.04 to 2.28 Å and 1 S at 2.52 Å", "Bader_charge_in_r²SCAN_e": 2.58, "against": "the line of Hf in the perfect crystal", "shift_eV": {"r²SCAN": -0.2, "HSE06": -0.2, "PBEsol": -0.19}, "agreement_between_methods": "The three methods agree on the sign. They span 0.01 eV, or 5% of their mean size.", "parts_in_r²SCAN_eV": {"initial_state": -0.07, "screening": -0.13}, "alignment_and_images_included_in_r²SCAN_eV": 0.1, "reference_sites_in_r²SCAN": [{"neighbours": "7 O at 2.04 to 2.25 Å", "Bader_charge_e": 2.65}]}], "structure_in_r²SCAN": {"shape": "One Sn lies 0.37 Å from a 7-fold site of Hf, with 5 O at 2.01 to 2.20 Å and 1 S at 2.31 Å. One S lies 0.61 Å from a 3-fold site of O, with 1 Sn at 2.31 Å, 3 Hf at 2.43 to 3.12 Å and 8 O at 2.69 to 3.06 Å. Those two atoms are 2.31 Å apart. The site of O that holds S is of kind 2 of 2, which has 3 Hf at 2.04 to 2.14 Å in the perfect crystal.", "largest_force_eV_per_Å": 0.03, "triplet_above_the_closed_shell_at_this_structure_and_k_point_eV": 3.99, "nearest_and_most_shifted_atoms": {"columns": "atom, x, y and z (Å from the defect's middle), Bader charge (e), and initial-state shift (eV; Hf 4f, O 1s, S 2p and Sn 3d) from its own site in the perfect crystal, or for one of the defect's own atoms from its reference", "rows": ["Sn1 -0.449 -1.034 0.243 +2.38 -0.07", "S2 0.450 1.035 -0.243 -1.00 +0.58", "O3 1.356 -1.906 0.389 -1.30 +0.22", "O4 -1.548 -2.402 1.270 -1.34 +0.44", "O5 -1.105 -2.175 -1.345 -1.34 +0.37", "O6 0.230 -0.336 2.194 -1.30 -0.14", "O7 -2.044 0.273 0.998 -1.35 -0.09", "Hf8 2.701 1.935 -0.398 +2.56 +0.02", "Hf9 -0.015 1.461 -2.683 +2.58 -0.07", "O10 1.443 3.490 0.233 -1.28 -0.01", "O11 -1.675 0.429 -1.827 -1.32 -0.56", "O12 -1.080 3.061 -1.457 -1.35 -0.12", "O13 1.786 2.478 -2.291 -1.30 -0.03", "O14 -1.487 2.871 1.200 -1.35 -0.06", "O15 3.167 0.395 1.016 -1.35 +0.07", "Hf16 -2.563 1.802 -0.450 +2.66 +0.00", "O17 3.697 2.919 1.213 -1.35 +0.19", "O18 4.152 3.022 -1.426 -1.34 +0.16", "O19 -3.402 2.539 -2.306 -1.29 -0.17", "O20 -3.793 3.320 0.298 -1.30 -0.15"]}, "references": {"S_O(0)": "One S lies 0.70 Å from a 3-fold site of O, with 4 Hf at 2.37 to 3.05 Å and 8 O at 2.68 to 3.00 Å. The site of O that holds S is of kind 2 of 2, which has 3 Hf at 2.04 to 2.14 Å in the perfect crystal.", "Sn_Hf(0)": "One Sn lies on a 7-fold site of Hf, with 7 O at 2.04 to 2.39 Å."}, "primitive_cell_Å": ["5.1136 0.0000 -0.0068", "0.0000 5.1816 0.0000", "-0.8647 0.0000 5.2237"], "supercell_matrix": [[-1, 2, -1], [1, 2, 1], [2, -1, -1]], "nearest_image_Å": 12.4}, "run_times": ["r²SCAN relaxation in VASP, with core levels and a triplet's single point, 3 runs (144 atoms): 564 to 1,025 s each on 16 vCPUs (AMD EPYC).", "r²SCAN relaxation of the perfect cell in VASP, with core levels and Bader charges (144 atoms): 341 s on 16 vCPUs (AMD EPYC).", "r²SCAN single point in VASP, and its Bader charges in critic2, 4 runs (144 atoms): 270 to 348 s each on 16 vCPUs (AMD EPYC).", "r²SCAN single points without a core hole and with each, in VASP, from a semilocal warm-up, 5 runs (144 atoms): 305 to 938 s each on 16 vCPUs (AMD EPYC, Intel Xeon).", "HSE06 single point without a core hole, in VASP, from a semilocal warm-up, 4 runs (144 atoms): 1,096 to 1,899 s each on 16 vCPUs (Intel Xeon).", "HSE06 single point with a core hole, in VASP, from a semilocal warm-up, 8 runs (144 atoms): 1,254 to 2,282 s each on 16 vCPUs (AMD EPYC, Intel Xeon).", "PBEsol single points without a core hole and with each, in VASP, from a semilocal warm-up, 5 runs (144 atoms): 185 to 764 s each on 16 vCPUs (AMD EPYC).", "PBEsol single point without a core hole, in VASP, from a semilocal warm-up (144 atoms): 222 s on 16 vCPUs (AMD EPYC)."]}